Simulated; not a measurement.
{"formula": "La2Cu2In", "space_group": "P4/mbm", "property": "surface energy and work function", "of": {"face": "(1 0 0)", "termination": "La, with Cu at 0.50 Å beneath it as cut"}, "method": {"name": "r²SCAN on a slab", "program": "dft", "known_error": "In our r²SCAN tests, work functions were 0.2 eV too low on average and up to 0.7 (37 faces of 16 crystals), and five elements' mean surface energies within 21% of measurement; compounds' are untested."}, "notes": ["The surface stress is rough: in our test on one face of a metal, it went from 0.8 to 1.9 N/m with the mesh and the thickness.", "The cut breaks 12.9 La–Cu (3.02 Å), 12.9 La–In (3.49 Å) and 6.5 Cu–In (3.15 Å) bonds per nm², for the two new faces together.", "The slab is bare and stoichiometric. A learned potential (PET-OMat) chose its cut and starting positions, from which r²SCAN relaxed it. A reconstruction may have been missed, and no other thickness was tried."], "structure": {"cell": {"a": 7.837, "c": 3.953}, "sites": [["La", "4g", 0.1787, 0.6787, 0], ["Cu", "4h", 0.3847, 0.8847, 0.5], ["In", "2b", 0, 0, 0.5]], "relaxed_in": "r²SCAN", "starting_structure": "a measured one from the Crystallography Open Database", "slab": {"atoms": 20, "thickness_A": 15.7, "surface_cell": {"a": 3.95, "b": 7.84, "gamma": 90.0}}}, "values": {"surface_energy_J_per_m2": 1.16, "work_function_eV": 2.67, "tensile_surface_stress_averaged_over_directions_N_per_m": 0.7, "outer_atoms_move_out_from_slab_middle_A": {"La": -0.18}}, "ground_state": {"method": "r²SCAN", "program": "dft", "energy_above_hull_meV_per_atom": 7, "magnetic_order": "none"}, "notes_on_the_results": {"notes": ["Another cut of this face gives 1.17 J/m²."]}, "run_times": {"this_property": ["The learned potential PET-OMat, first guess at the structure, which DFT may not use (10 atoms): 10 s on 4 vCPUs (AMD EPYC).", "The learned potential PET-OMat, screening and relaxations of candidate slabs, 3 runs (at most 112 atoms): from 31 s (1 face) to 4.1 min (11 faces) on 16 vCPUs, summing to 5.4 min.", "r²SCAN relaxation in a fixed cell, 5 runs (cell with vacuum): from 46 s (20 atoms, 50 k-points, 5 steps) to 1.8 min (40 atoms, 30 k-points, 6 steps) on 16 vCPUs (AMD EPYC), summing to 6.7 min.", "r²SCAN single point, 9 runs: from 20 s (10 atoms, 882 k-points) to 75 s (40 atoms, 56 k-points, cell with vacuum) on 16 vCPUs (AMD EPYC), summing to 6.9 min.", "Together these used 5.1 vCPU-hours.", "These runs were for 5 cuts of its faces together."]}}